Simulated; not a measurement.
{"formula": "Ti3Mn", "space_group": "Immm", "property": "optical response and colour of a metal", "method": {"name": "r²SCAN", "program": "dft", "known_error": "In our tests on 21 metals, its reflectance near 633 nm missed the measured one by 4 percentage points in the median, but by 19 to 28 in copper, TiN and AuAl₂, and in an earlier test by 38 in VN."}, "notes": ["The spectrum is that of independent particles, without local fields or spin–orbit coupling. The free electrons' damping isn't calculated, but taken as 0.1 eV. The transitions between bands are smeared by 0.1 eV, and their lifetimes, which would smooth peaks and dips, are left out.", "A reflectance is a flat surface's at normal incidence, and the colour is that of its mirror reflection in daylight. They and ε are means over polarisations. The film is free-standing and has that mean ε, and the sunlight is AM1.5G. The sphere is far smaller than the wavelength, and a value for a range is a mean over photon energy. The dip is the lowest clear local minimum from 390 to 750 nm, and its place is only rough.", "The lowest plasmon is taken as the first energy at which ε₁ rises through zero with an ε₂ under 2, or under 5 if that zero is sharp. The strongest peak of energy loss can lie far higher. Over 8 eV ε₁ often grazes zero, so the plasmon can be many eV wide, and another zero could have counted. Its energy hasn't been tested against measurement."], "values": {"unscreened_plasma_energy_of_free_electrons_eV": 3.84, "least_unscreened_plasma_energy_over_polarisations_eV": 3.41, "polarisation_of_plasmon_and_onset": "along a", "lowest_plasmon_eV": 9.58, "interband_onset_eV": null, "reflectance_percent": {"450 nm": 60, "550 nm": 57, "633 nm": 55, "650 nm": 55}, "permittivity_at_633_nm": {"ε1": 9.6, "ε2": 28}, "dip_in_reflectance": {"wavelength_nm": 740, "reflectance_percent": 53}, "interband_ε2": {"0.5 eV": 44, "0.75 eV": 33, "1 eV": 35, "1.25 eV": 28, "1.5 eV": 27, "2 eV": 27, "3 eV": 23, "5 eV": 8.4}, "colour_CIELAB": {"L*": 80, "a*": -1, "b*": -3, "C*": 3}, "sunlight_absorbed_by_an_opaque_piece_percent": 43, "daylight_through_a_10_nm_film_percent": 14, "width_of_hyperbolic_range_eV": 0.0, "absorption_of_a_small_sphere_in_water_um2_per_um3": {"400 to 700 nm": 9.0, "700 to 1350 nm": 4.1}, "mean_interband_ε2_from_800_to_2500_nm": 32}, "structure": {"cell": {"a": 3.047, "b": 4.441, "c": 8.956}, "sites": [["Ti", "2a", 0, 0, 0], ["Ti", "4j", 0.5, 0, 0.2868], ["Mn", "2c", 0.5, 0.5, 0]], "relaxed_in": "r²SCAN", "starting_structure": "a calculated one from the Alexandria database"}, "ground_state": {"method": "r²SCAN", "program": "dft", "energy_above_hull_meV_per_atom": 2, "magnetic_order": "none"}, "notes_on_the_results": {"notes": ["The free electrons' plasma energy is 3.84 eV (4.3 along a, 3.4 along b and 3.7 along c). The plasmon is given for light polarised along a, where the crystal conducts best. That polarisation's ε₁ first rises through zero at 0.81 eV, but with an ε₂ of 33 that is too damped to count as a plasmon. The lowest zero that is sharp, or has little loss, is the plasmon at 9.58 eV.", "Up to 8 eV, the mean ε₂ of the transitions between bands has a local peak of 5.6 at 7.3 eV. For light polarised along a, the ε₂ of the transitions between bands is already over 1 at 0.3 eV, the lowest energy that is looked at, so no onset is given. A clear window, in which it stays under 1 just above the plasmon, is looked for only where the plasmon lies under 5 eV.", "At 633 nm, depending on the polarisation, it reflects 57% along a, 53% along b and 55% along c, a contrast of 4 points.", "The absorption of a small sphere of it in water has no strong, clear peak between 0.5 and 5 eV, but rises to 47 μm² per μm³ by 5 eV. The sphere's plasmon needs ε₁ near −3.5 and a small ε₂.", "From 2.36 eV to 3.15 eV, ε₁ is negative for one polarisation and positive for another, and that is the widest of several such stretches. But to count as hyperbolic it has to be larger in size than ε₂ in both, and no such range is 0.05 eV wide. Within that stretch it comes nearest at 2.66 eV, where ε is 5.2 + 31i along a, −4.4 + 27i along b and 2.5 + 28i along c."]}, "run_times": {"this_property": ["r²SCAN single point with independent-particle optics (4 atoms, 960 k-points, 40 empty bands, k·p interpolation between the k-points): 4.4 min on 4 vCPUs (AMD EPYC)."]}}